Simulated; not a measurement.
{"formula": "Cs3Mn2Br2Cl5", "space_group": "I4/mmm", "property": "relaxed structure and formation energy", "method": {"name": "r²SCAN+U+rVV10 (U = 1.7 eV on Mn)", "program": "dft", "known_error": "On oxides and halides with a U in our tests, it missed measured formation enthalpies by 0.03 eV per atom and volumes by 2% on average. Its competing phases and elements may have used any of our builds. Put on one zero, their energies agreed within 0.13 meV per atom in nine of ten, but about one magnetic run in fifty ended in another state."}, "notes": ["A learned potential took the relaxation's first steps, and DFT finished it. No distortion of lower symmetry was looked for, except any that an order of spins or orbitals brings, so the crystal may be unstable against one.", "The hull is built from a list of measured and predicted phases of these elements, in the same method. Most of those were relaxed by a learned potential and then loosely by DFT, which in a few left the potential's cell as it was.", "The energies of the metals with a U, and of O₂, F₂ and Cl₂, each have a shift that is fitted to measured formation enthalpies.", "A label such as Cs1 counts that element's sites, in the structure's order.", "The formation energy is relative to bcc Cs, Mn's fitted energy, solid Br₂ and Cl₂'s fitted energy.", "Our list of phases has no other structure of this formula, so none was compared.", "Its gap is called direct or indirect in the zone of the magnetic cell, which is twice as large as the crystal's primitive cell and folds its bands.", "In our tests on five chlorides and bromides, the gap in r²SCAN with a U was up to 1.5 eV too narrow.", "r²SCAN+U+rVV10 can choose the wrong magnetic order, or give one to a crystal that really has none."], "values": {"formation_energy_eV_per_atom": -1.948, "energy_above_hull_meV_per_atom": 0, "band_gap_eV": 4.48, "gap_is_direct": false, "least_direct_gap_eV": 4.64, "density_g_per_cm3": 3.86, "volume_Å3_per_atom": 30.28, "magnetic_order": "antiferromagnetic", "kind_of_order_is_decided_in_this_method": true, "net_moment_μB_per_formula_unit": 0.0, "dimensions_of_bonding": 3, "is_polar": false, "nearest_neighbours_Å": {"Mn–Cl": 2.56, "Mn–Br": 2.67, "Cs–Cl": 3.53}, "neighbours": {"Cs1": "12 Cl (8 at 3.59 and 4 at 3.63 Å) [CsCl₁₂ cuboctahedron]", "Cs2": "4 Cl at 3.53 Å and 5 Br (1 at 3.62 and 4 at 3.64 Å)", "Mn": "5 Cl (1 at 2.56 and 4 at 2.57 Å) and 1 Br at 2.67 Å [MnCl₅Br octahedron]", "Br": "1 Mn at 2.67 Å and 5 Cs (1 at 3.62 and 4 at 3.64 Å)", "Cl1": "2 Mn at 2.56 Å (180° apart) and 4 Cs at 3.63 Å", "Cl2": "2 Mn at 2.57 Å (178° apart) and 4 Cs (2 at 3.53 and 2 at 3.59 Å)"}, "lowest_mixture_of_other_formulas": [{"formula": "CsMnCl3", "space_group": "R-3m", "share_of_atoms": 0.694, "formation_energy_eV_per_atom": -1.982, "structure_is_from": "the Materials Project"}, {"formula": "CsBr", "space_group": "Pm-3m", "share_of_atoms": 0.167, "formation_energy_eV_per_atom": -2.06, "structure_is_from": "the Materials Project"}, {"formula": "CsMnBr3", "space_group": "P6_3/mmc", "share_of_atoms": 0.139, "formation_energy_eV_per_atom": -1.643, "structure_is_from": "the Materials Project"}], "energy_above_that_mixture_meV_per_atom": 0}, "structure": {"cell": {"a": 5.135, "c": 27.563}, "sites": [["Cs", "2a", 0, 0, 0], ["Cs", "4e", 0, 0, 0.1789], ["Mn", "4e", 0, 0, 0.4071], ["Br", "4e", 0, 0, 0.3102], ["Cl", "2b", 0, 0, 0.5], ["Cl", "8g", 0, 0.5, 0.0909]], "relaxed_in": "r²SCAN+U+rVV10 (U = 1.7 eV on Mn)", "before_relaxation": {"source": "a calculated one from the Alexandria database", "space_group": "I4/mmm", "cell": {"a": 5.214, "c": 28.087}, "sites": [["Cs", "2a", 0, 0, 0], ["Cs", "4e", 0, 0, 0.1784], ["Mn", "4e", 0, 0, 0.4081], ["Br", "4e", 0, 0, 0.3131], ["Cl", "2b", 0, 0, 0.5], ["Cl", "8g", 0, 0.5, 0.0907]]}}, "notes_on_the_results": {"notes": ["Through its 1 Br and 5 Cl, Mn shares corners with 5 Mn (Mn–Cl–Mn 178 to 180°). That count leaves out Cs.", "Occupations of the d shells' natural orbitals, out of 1 for each spin, with U = 1.7 eV on Mn: Mn, majority 1.00 × 3, 0.99 × 2 and minority 0.10, 0.09, 0.03 × 2, 0.02."]}, "run_times": {"relaxation_and_ground_state": ["The learned potential PET-OMat, first guess at the structure, which DFT may not use (12 atoms): 7 s on 4 vCPUs (AMD EPYC).", "r²SCAN+U+rVV10 single point, 8 runs (spin-polarised): from 6 s (12 atoms, 25 k-points) to 31 s (24 atoms, 16 k-points, light settings) on 4 vCPUs, summing to 1.8 min.", "r²SCAN+U+rVV10 single point, 5 runs (24 atoms, spin-polarised): from 6 s (16 k-points, light settings) to 28 s (75 k-points) on 16 vCPUs, summing to 69 s.", "r²SCAN+U+rVV10 relaxation (12 atoms, 25 k-points, spin-polarised, 6 steps): 7 s on 16 vCPUs (AMD EPYC).", "r²SCAN+U+rVV10 single point with band energies, 3 runs (24 atoms, 75 k-points, spin-polarised): from 16 s (bands at 10 k-points) to 31 s (bands at 24 k-points) on 16 vCPUs, summing to 68 s.", "Together these used 46 vCPU-minutes."]}}